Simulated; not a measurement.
{"formula": "SnGeTe2", "space_group": "R3m", "property": "quasiparticle band gap", "method": {"name": "G₀W₀ from HSE06, without phonons or spin–orbit coupling", "program": "dft", "known_error": "We have no test from so narrow a gap in HSE06, and in our tests on six crystals whose gaps in r²SCAN are too narrow to start from, G₀W₀ from HSE06 without spin–orbit coupling was 0.1 to 0.5 eV wider than the measured gap."}, "notes": ["Spin–orbit coupling on Sn and Te can narrow the gap by tenths of an eV or more where their p or d states form a band edge, above all a degenerate one.", "The DFT code gives the quasiparticle levels, and our own scripts extrapolate them in plane waves and k-points and interpolate them onto a denser mesh of k-points.", "Coordinates of k are in the reciprocal axes of the conventional cell."], "caution": "Some of these results are doubtful; see the notes after them.", "values": {"band_gap_eV": 0.38, "gap_type": "indirect", "valence_top_at": "near k = (0.03, 0.03, 0)", "conduction_bottom_at": "near k = (0.41, 0, 0.89)", "least_direct_gap_eV": 1.35, "least_direct_gap_at": "near k = (0.03, 0.03, 0)", "numerical_error_eV": 0.06, "quasiparticle_weight_at_valence_top": 0.78, "quasiparticle_weight_at_conduction_bottom": 0.79, "gap_between_the_same_states_in_HSE06_eV": 0.26, "gap_between_the_same_states_with_bare_exchange_eV": 2.8, "band_gap_with_spin_orbit_eV": null}, "structure": {"cell": {"a": 4.184, "c": 24.708}, "sites": [["Sn", "3a", 0, 0, 0], ["Ge", "3a", 0, 0, 0.1752], ["Te", "3a", 0, 0, 0.5974], ["Te", "3a", 0, 0, 0.7841]], "relaxed_in": "r²SCAN+rVV10", "starting_structure": "a calculated one from the Alexandria database"}, "ground_state": {"method": "r²SCAN+rVV10", "program": "dft", "energy_above_hull_meV_per_atom": 63, "band_gap_eV": 0.13, "band_gap_with_spin_orbit_eV": 0.0, "magnetic_order": "none"}, "notes_on_the_results": {"notes": ["On 128 k-points, with the screening and the empty bands cut off at 100 eV, G₀W₀'s gap is an unconverged 0.21 eV. Extrapolating the mesh, from 64 and 128 points, changes that by +0.01 eV. Extrapolating the basis, by runs with harder PAW files and cutoffs of up to 400 eV on a coarser mesh, and by a remainder that is fitted to higher cutoffs in small cells, changes it by +0.15 eV. An edge lies between the mesh's points, where the correction is interpolated. The numerical error is about ±0.06 eV, mostly from the basis.", "A gap as narrow as HSE06's screens too strongly, and one step of GW from it is unreliable.", "The gap with spin–orbit coupling isn't given as a value. The coupling leaves r²SCAN with little or no gap. Adding its shifts all the same would leave 0.16 eV, which may be far out.", "The remaining notes are on the crystal's structure and ground state.", "Another structure of this formula, one from Alexandria in space group R-3m, lies 27 meV per atom below the crystal."]}, "run_times": {"this_property": ["G₀W₀@HSE06 quasiparticle energies with their ground state, 2 runs (4 atoms, 314 bands, 100 eV screening cutoff): 11 s (4 k-points) and 59 s (64 k-points) on 4 vCPUs (AMD EPYC).", "G₀W₀@HSE06 quasiparticle energies with their ground state, 4 runs (4 atoms): from 12 s (4 k-points, 635 bands, 165 eV screening cutoff) to 45 s (4 k-points, 2,302 bands, 400 eV screening cutoff) on 16 vCPUs (AMD EPYC), summing to 1.8 min.", "r²SCAN+rVV10 single point with band energies, 2 runs (4 atoms, 242 k-points): 9 s (bands at 5 k-points) and 10 s (bands at 16 k-points) on 4 vCPUs (AMD EPYC).", "r²SCAN single point, 2 runs (4 atoms): 3 s (100 k-points) and 6 s (392 k-points) on 4 vCPUs (AMD EPYC).", "r²SCAN single point with band energies, 6 runs (4 atoms, 242 k-points): from 4 s (bands at 9 k-points) to 9 s (bands at 5 k-points) on 4 vCPUs (AMD EPYC), summing to 41 s.", "r²SCAN+SOC single point with band energies (4 atoms, 196 k-points, with a search for the band edges over many further k-points): 8 s on 16 vCPUs (AMD EPYC).", "Together these used 40 vCPU-minutes."]}}